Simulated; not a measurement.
{"formula": "CaAl2Te4", "space_group": "P4/nbm", "property": "point defect", "of": {"defect": "Mg on Al's site", "site": ["Al", "2d", 0.75, 0.25, 0.5]}, "method": {"name": "r²SCAN+rVV10 supercell at one k-point, searched from several starting structures in PBEsol, corrected for its size, and set against HSE06's band edges", "program": "VASP 6.6.1, with our DFT code for the band edges and the permittivity, and pydefect 0.10.1 for the correction", "known_error": "Twenty-four acceptors' levels were 0.26 eV from measured ones on average, and mostly too deep, and localised holes were up to 0.8 eV too deep; formation energies were 0.5 eV off for Schottky and Frenkel pairs, nearly all in halides, and a like calculation of neutral oxygen vacancies was 0.8 eV off."}, "notes": ["Only the nearest neighbours are listed, so longer bonds may be left out.", "The remaining notes are on the crystal's structure and ground state.", "The gap in r²SCAN+rVV10 is typically 20 to 30% too narrow, by our tests.", "With spin–orbit coupling a gap in r²SCAN+rVV10 is usually too narrow, so it needn't be nearer the real one than the gap without."], "caution": "Some of these results are doubtful; see the notes after them.", "values": {"host_band_gap_eV": 1.98, "stable_charges": [0, -1], "further_charges_may_be_stable": true, "transition_levels": [{"charges": "0/-1", "above_valence_band_eV": 0.1, "below_conduction_band_eV": 1.88}], "formation_energy_with_fermi_level_at_valence_band_top_eV": {"0": 1.28, "-1": 1.39}, "formation_energy_with_fermi_level_in_mid_gap_eV": 0.4, "growth_for_these_energies": {"favours_the_defect": "most", "chemical_potentials_from_elements_at_0_K_eV": {"Mg": -2.16, "Al": -1.27}, "in_equilibrium_with": ["the phases into which the crystal would decompose, in its place", "solid Al₂Te₃ from the Materials Project", "solid Al₂Te₅ from the Materials Project", "solid MgAl₂Te₄ (structure by analogy)"]}, "unpaired_electrons": {"0": 1, "-1": 0}}, "structure": {"origin_choice": 2, "cell": {"a": 8.08, "c": 6.703}, "sites": [["Ca", "2a", 0.25, 0.25, 0], ["Al", "2c", 0.75, 0.25, 0], ["Al", "2d", 0.75, 0.25, 0.5], ["Te", "8m", 0.0725, 0.9275, 0.2474]], "relaxed_in": "r²SCAN+rVV10", "starting_structure": "a calculated one, made by putting other elements into a structure from the Materials Project or the Crystallography Open Database and relaxing it with the learned potential PET-OMat"}, "ground_state": {"method": "r²SCAN+rVV10", "program": "our DFT code", "energy_above_hull_meV_per_atom": 7, "magnetic_order": "none"}, "notes_on_the_results": {"notes": ["Charges from +1 to −1 were calculated, in a supercell of 56 atoms whose images lie 13.2 Å apart. There, at one mean-value k-point, away from Γ, VASP relaxed nine defect structures with PBEsol, and then, with r²SCAN+rVV10, the best at each charge that the defect held. A relaxation stops, often at its first step in the second functional, once it is predicted to gain under 4 meV more in the first or 8 meV in the second, and that gain is counted. One that runs out of steps may have up to 50 meV left. The size correction (after Kumagai and Oba) uses a static permittivity of 12.2 to 12.9 by axis. Of two sites it is on the one that is lowest at a charge of −1, by 0.33 eV in PBEsol. Its other charges were started only there, and on another site its levels may differ.", "Aligned by the mean electrostatic potential, HSE06's valence-band top lies 0.25 eV below r²SCAN+rVV10's, and its conduction-band bottom 0.05 eV above r²SCAN+rVV10's, whose gap is 1.69 eV with the supercell's settings. These values leave out spin–orbit coupling, which narrows the ground state's gap by 0.12 eV. Unless it is said below, a deep level stays put while those edges move, so its depth changes by that edge's shift.", "At the level (0/−1) the hole is localised on a pair of Te that were 4.21 Å apart. Its energy is taken from the orbital that it empties, in the distorted cell with that orbital filled, since r²SCAN would spread it out, and moves with the valence-band top from r²SCAN to HSE06. In our tests holes that spread this far over their neighbours came out 0.2 to 0.3 eV too deep in a cell of the usual size. So this acceptor may really be shallow. It isn't known whether the defect can turn positive, since no starting structure put a second hole into the first one's distortion.", "At a charge of −1, it has 4 Te at 2.77 Å and 2 Al at 3.34 Å, where Al had 4 Te at 2.64 Å and 2 Al at 3.35 Å. At a charge of 0 the defect has the localised hole. It is shared by two Te, which close from 4.21 to 4.07 Å and hold 23% of its orbital each.", "These energies put the crystal 7 meV per atom above its competing phases of other formulas, which is within the functional's error, so it is taken as level with them, which narrows the chemical potentials' range or fixes them.", "These further numbers aren't settled. The distortion that traps the hole costs 0.23 eV, so that its light would peak at 1.65 eV.", "With the Fermi level less than 0.59 eV below the conduction-band bottom its energy is below zero, so it would form until it had pushed the Fermi level back."]}, "run_times": {"this_property": ["Our DFT code, r²SCAN single point, 2 runs (14 atoms): 10 s (24 k-points) and 15 s (96 k-points) on 4 vCPUs (AMD EPYC).", "Our DFT code, r²SCAN single point with band energies (14 atoms, 24 k-points, bands at 53 k-points): 12 s on 16 vCPUs (AMD EPYC).", "Our DFT code, r²SCAN single point with band energies (14 atoms, 24 k-points, bands at 28 k-points): 20 s on 4 vCPUs (AMD EPYC).", "Our DFT code, HSE06 single point with band energies (14 atoms, 36 k-points, bands at 1 k-point): 53 s on 16 vCPUs (AMD EPYC).", "Our DFT code, r²SCAN single point with band energies (14 atoms, 54 k-points, bands at 4 k-points): 14 s on 4 vCPUs (Intel Xeon).", "Our DFT code, r²SCAN DFPT Γ-point phonons, permittivity and Born charges with their ground state (14 atoms, 36 k-points, further k-points of its own for the field's response): 1.8 min on 16 vCPUs (Intel Xeon).", "pydefect, finite-size charge corrections, 11 runs: 2 to 4 s each on 4 vCPUs, summing to 33 s.", "Its runs, timed or not, include those on the perfect crystal, and any on an element, but not those behind its hull of competing phases."]}}